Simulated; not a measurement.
{"series": "Capture at the levels of Ga_Al–N_i in wurtzite AlN", "what_changes": "the charge", "about": "These values are gathered from the members' own records, and the series may have further members that aren't given here. A pair of members is compared in the methods that have both. The methods disagree on it if two put it in opposite orders, each by more than any stated margin, and it's otherwise too close to tell if one is within that margin. Signs are counted likewise. A percentage is null where the mean size is within the margin. Agreement between methods doesn't show that they're right.", "quantities": [{"quantity": "the level above the valence band, in eV", "methods_and_checks": ["DFT, in supercells of 120 to 224 sites, with the screened hybrid HSE06, r²SCAN with 1/ε∞ of exact exchange (DD-r²SCAN), the middle-range hybrid HISS and plain r²SCAN. Each has its own band edges and its own curves, along the line between the two charges' minima. A small v is a vacancy. HSE06's levels passed their lab check, missing 55 measured ones, mostly in Si, Ge and GaN, by 0.13 eV on average (10% of the gap), while HISS's and r²SCAN's failed it. HSE06's differences within a host missed by 0.14 eV, nearly their own mean size, its only three in oxides were about 0.4 eV too shallow, and no gate oxide or silicon nitride was checked."], "members": [{"member": "(+2/+1)", "note": "Its own record has further notes.", "HSE06": 0.71, "DD-r²SCAN": 1.01}, {"member": "(+1/0)", "note": "Its own record has further notes.", "HSE06": 2.31, "DD-r²SCAN": 2.86, "HISS": 2.76, "r²SCAN": 1.79}, {"member": "(0/-1)", "note": "Its own record has further notes.", "HSE06": 2.66, "DD-r²SCAN": 3.2, "HISS": 3.17, "r²SCAN": 2.1}, {"member": "(-2/-3)", "note": "-2 is never the stable charge. Its own record has further notes.", "HSE06": 4.23, "DD-r²SCAN": 4.78, "HISS": 4.69, "r²SCAN": 3.76}]}, {"quantity": "the mean of the two charges' relaxation energies, in eV", "methods_and_checks": ["DFT, in supercells of 120 to 224 sites, with the screened hybrid HSE06, r²SCAN with 1/ε∞ of exact exchange (DD-r²SCAN), the middle-range hybrid HISS and plain r²SCAN. Each has its own band edges and its own curves, along the line between the two charges' minima. A small v is a vacancy. These missed their lab check: 20 in HSE06, mostly in GaN, were too large by 0.17 eV on average (53% of their mean), as an offset and not a factor, though changes within a host were good to 28%."], "members": [{"member": "(+2/+1)", "note": "Its own record has further notes.", "HSE06": 1.36, "DD-r²SCAN": 1.43, "HISS": 1.55}, {"member": "(+1/0)", "note": "Its own record has further notes.", "HSE06": 1.22, "DD-r²SCAN": 1.27, "HISS": 1.3, "r²SCAN": 1.14}, {"member": "(0/-1)", "note": "Its own record has further notes.", "HSE06": 1.27, "DD-r²SCAN": 1.35, "HISS": 1.38, "r²SCAN": 1.21}, {"member": "(-2/-3)", "note": "-2 is never the stable charge. Its own record has further notes.", "HSE06": 1.58, "DD-r²SCAN": 1.7, "HISS": 1.76, "r²SCAN": 1.51}], "agreement": {"margin": 0.03, "all methods": {"on_each_member's_sign": {"agree": 4, "disagree": 0}, "on_each_pair's_order": {"agree": 6, "disagree": 0}}, "DD-r²SCAN against HSE06": {"on_each_member's_sign": {"agree": 4, "disagree": 0}, "on_each_pair's_order": {"agree": 6, "disagree": 0}, "mean_difference": 0.08, "mean_absolute_difference_as_percent_of_the_mean_size": 5.9, "mean_absolute_difference_in_changes_between_members_as_percent_of_their_mean_size": 18.8}, "HISS against HSE06": {"on_each_member's_sign": {"agree": 4, "disagree": 0}, "on_each_pair's_order": {"agree": 6, "disagree": 0}, "mean_difference": 0.14, "mean_absolute_difference_as_percent_of_the_mean_size": 10.3, "mean_absolute_difference_in_changes_between_members_as_percent_of_their_mean_size": 34.2}, "r²SCAN against HSE06": {"on_each_member's_sign": {"agree": 3, "disagree": 0}, "on_each_pair's_order": {"agree": 3, "disagree": 0}, "mean_difference": -0.07, "mean_absolute_difference_as_percent_of_the_mean_size": 5.2, "mean_absolute_difference_in_changes_between_members_as_percent_of_their_mean_size": 5.6}}}, {"quantity": "the classical barrier to capturing an electron, in eV, where the level is in the gap and the curves give one under 2.5", "methods_and_checks": ["DFT, in supercells of 120 to 224 sites, with the screened hybrid HSE06, r²SCAN with 1/ε∞ of exact exchange (DD-r²SCAN), the middle-range hybrid HISS and plain r²SCAN. Each has its own band edges and its own curves, along the line between the two charges' minima. A small v is a vacancy. These missed their lab check: half of 16 in HSE06 were 0.12 to 2.3 eV where the measured activation energy is under 0.09, so a high one doesn't show that the real capture is slow."], "members": [{"member": "(+2/+1)", "note": "Its own record has further notes. HSE06's is not found, as the level stops moving."}, {"member": "(+1/0)", "note": "Its own record has further notes."}, {"member": "(0/-1)", "note": "Its own record has further notes. HSE06's is not found, as the level stops moving."}, {"member": "(-2/-3)", "note": "-2 is never the stable charge. Its own record has further notes.", "HSE06": 0.02, "DD-r²SCAN": 0.0, "HISS": 0.0, "r²SCAN": 0.04}]}, {"quantity": "the classical barrier to capturing a hole, in eV, where the level is in the gap and the curves give one under 2.5", "methods_and_checks": ["DFT, in supercells of 120 to 224 sites, with the screened hybrid HSE06, r²SCAN with 1/ε∞ of exact exchange (DD-r²SCAN), the middle-range hybrid HISS and plain r²SCAN. Each has its own band edges and its own curves, along the line between the two charges' minima. A small v is a vacancy. These missed their lab check: half of 16 in HSE06 were 0.12 to 2.3 eV where the measured activation energy is under 0.09, so a high one doesn't show that the real capture is slow."], "members": [{"member": "(+2/+1)", "note": "Its own record has further notes.", "HSE06": 0.03, "DD-r²SCAN": 0.0, "HISS": 0.02}, {"member": "(+1/0)", "note": "Its own record has further notes."}, {"member": "(0/-1)", "note": "Its own record has further notes."}, {"member": "(-2/-3)", "note": "-2 is never the stable charge. Its own record has further notes. HSE06's is not found, as too few points count."}]}]}